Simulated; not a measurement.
{"formula": "MnSe2", "space_group": "Pa-3", "property": "relaxed structure and ground state", "method": {"name": "r²SCANh", "program": "dft", "in_general": "The crystal is relaxed with density functional theory in a plane-wave PAW code, using r²SCANh, a hybrid of r²SCAN with a tenth of exact exchange, with spin. DFT starts from a learned potential's guess (PET-MAD or PET-OMat) where that lies near the starting structure, and from the starting structure too where the guess goes far. A few collinear magnetic orders are tried wherever a moment survives, and the relaxation keeps the starting symmetry unless such an order lowers it. All this is at 0 K, for perfectly ordered crystals, without zero-point energy, spin–orbit coupling, a Hubbard U or long-range dispersion forces. Here r²SCAN relaxes each crystal first and searches its magnetic orders. r²SCANh then relaxes it again on a coarser k-mesh, and its energy is corrected to the usual mesh by the change that r²SCAN shows between the two. That leaves an error of about 2 meV per atom in an insulator, and up to 20 in a metal. Where both functionals give a crystal no moments and a gap of over 0.15 eV, and r²SCAN shows that the coarser mesh displaces its structure, that is corrected in the same way."}, "structure": {"cell": {"a": 6.438}, "sites": [["Mn", "4a", 0, 0, 0], ["Se", "8c", 0.3937, 0.3937, 0.3937]], "relaxed_in": "r²SCANh", "starting_structure": "a measured one from the Crystallography Open Database", "before_relaxation": {"space_group": "Pa-3", "cell": {"a": 6.417}, "sites": [["Mn", "4a", 0, 0, 0], ["Se", "8c", 0.393, 0.393, 0.393]]}}, "values": {"volume_Å3_per_atom": 22.24, "density_g_per_cm3": 5.3, "formation_energy_eV_per_atom": -0.73, "band_gap_eV": 1.62, "least_direct_gap_eV": 1.86, "magnetic_order": "antiferromagnetic", "net_spin_moment_μB_per_formula_unit": 0.0, "largest_atomic_spin_moment_μB": 4.46}, "measured": ["Measured at an unlisted temperature: a = 6.417 Å (Elliott, Journal of the American Chemical Society, 1937; COD 1010097). Cells that old were often given in kX units, and so may be 0.2% too short. The relaxed volume is 1.0% larger. In the measured cell, the relaxed fractional coordinates put every atom within 0.01 Å of its measured place."], "notes_on_the_results": {"notes": ["Relaxed MnSe₂: space group Pa-3, 12 atoms in the primitive cell, 22.24 Å³ per atom, 5.30 g/cm³", "Neighbours: Mn has 6 Se at 2.71 Å [MnSe₆ octahedron, angles 86 to 94°]. Se has 1 Se at 2.37 Å and 3 Mn at 2.71 Å.", "DFT ends in this structure both from the starting structure and from a learned potential's guess.", "Formation energy: −0.730 eV per atom, from antiferromagnetic δ-Mn (space group Im-3m, not its usual form) and trigonal Se (space group P3_121).", "Magnetism: antiferromagnetic, with no net moment. Spins are opposed in 2/3 of the Mn–Mn pairs at 4.55 Å and in 1/3 at 6.44 Å. The moments within atomic spheres, whose radii are about 0.4 of each atom's shortest bond and so grow with it, are Mn ±4.46 μB. r²SCAN searched the magnetic orders from seven collinear starts, and its best with opposed spins was then relaxed in r²SCANh, as were parallel spins. In r²SCANh it lies 68 meV per Mn below them. In r²SCAN itself, the best order with opposed spins lies 103 meV per Mn below parallel spins.", "r²SCAN had relaxed the crystal to 21.91 Å³ per atom.", "Band gap (r²SCANh): 1.62 eV, indirect. The least direct gap is 1.86 eV. That is in the zone of the magnetic cell, which is twice as large as the crystal's primitive cell and folds its bands. On this structure r²SCAN's gap is 0.87 eV, and its least direct gap is 1.10 eV."]}, "run_times": {"this_calculation": ["r²SCAN single point, 15 runs (spin-polarised): from 5 s (12 atoms, 32 k-points) to 28 s (24 atoms, 16 k-points) on 4 vCPUs (AMD EPYC), summing to 2.7 min.", "r²SCAN single point, 24 runs (spin-polarised): from 4 s (24 atoms, 3×3×3 k-mesh, light settings) to 72 s (24 atoms, 216 k-points) on 16 vCPUs, summing to 7.0 min.", "r²SCAN relaxation, 10 runs (spin-polarised): from 6 s (12 atoms, 5×5×5 k-mesh, 4 steps) to 3.0 min (24 atoms, 72 k-points, 8 steps) on 16 vCPUs, summing to 8.8 min.", "r²SCAN relaxation (12 atoms, 54 k-points, spin-polarised, 4 steps): 16 s on 4 vCPUs (AMD EPYC).", "r²SCANh single point (24 atoms, 16 k-points, spin-polarised): 2.1 min on 32 vCPUs (Intel Xeon).", "r²SCANh single point, 2 runs (spin-polarised): 40 s (12 atoms, 32 k-points) and 44 s (24 atoms, 18 k-points) on 16 vCPUs (AMD EPYC).", "PBEsol+U single point, 3 runs (spin-polarised): from 6 s (12 atoms, 3×3×3 k-mesh) to 13 s (24 atoms, 8 k-points) on 4 vCPUs (AMD EPYC), summing to 26 s.", "r²SCANh single point (24 atoms, 16 k-points, spin-polarised): 7.3 min on 32 vCPUs (AMD EPYC).", "r²SCANh single point (12 atoms, 32 k-points, spin-polarised): 40 s on 16 vCPUs (AMD EPYC).", "PBEsol+U search for the lowest filling of the orbitals (12 atoms, 3×3×3 k-mesh, spin-polarised, light settings): 12 s on 4 vCPUs (AMD EPYC).", "r²SCANh relaxation (24 atoms, 16 k-points, spin-polarised, 4 steps): 2.4 min on 32 vCPUs (Intel Xeon).", "r²SCANh relaxation (12 atoms, 32 k-points, spin-polarised, 4 steps): 76 s on 16 vCPUs (AMD EPYC).", "r²SCAN single point with band energies, 2 runs (24 atoms, 64 k-points, spin-polarised): 47 s (bands at 45 k-points) and 1.8 min (bands at 70 k-points) on 16 vCPUs.", "r²SCANh single point with band energies (24 atoms, 18 k-points, bands at 6 k-points, spin-polarised): 2.6 min on 32 vCPUs (AMD EPYC).", "Together these used 14 vCPU-hours."]}}